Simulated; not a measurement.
{"formula": "FePO4", "space_group": "P3_121", "property": "electronic permittivity and Born charges", "method": {"name": "HSE06 perturbation theory, with the ions held, on the structure from r²SCAN+U (U = 2.5 eV on Fe), in its magnetic order", "program": "dft", "known_error": "In our tests of HSE06 on 15 magnetic insulators, beside four in which it gave no value or didn't finish, the electronic permittivity was typically 6% from the measured one, and no crystal's mean error was much over 10%, except in two compounds of Eu, whose values were 20 and 51% too high."}, "notes": ["The indices and the reflectance, at normal incidence, hold well below the gap and above the vibrations, and the polarisability is by Clausius and Mossotti's relation. A single permittivity is a mean over directions, and the single index and the reflectance follow from the mean electronic permittivity. The principal indices are listed lowest first, and the birefringence is their spread.", "Tensors have x along a and y in the plane of a and b, and a Born tensor is that of the atom at its site's listed position, with a row for each direction of the field. An element's sites are numbered in the structure's order.", "The structure's stability wasn't tested in HSE06.", "The remaining notes are on the crystal's structure and ground state.", "A real form can lie above another if it is made at high pressure or temperature. DFT can also misrank two forms, as r²SCAN puts rutile above anatase, and hcp Co above bcc.", "In our tests on oxides, the gap in r²SCAN with a U missed measured ones by 0.5 eV on average, and was about as often too wide as too narrow.", "r²SCAN+U can choose the wrong magnetic order, or give one to a crystal that really has none."], "caution": "The crystal's structure or ground state is in some doubt; see the notes after the results.", "structure": {"cell": {"a": 5.044, "c": 11.308}, "sites": [["Fe", "3a", 0.4571, 0, "1/3"], ["P", "3b", 0.455, 0, "5/6"], ["O", "6c", 0.0969, 0.6799, 0.2708], ["O", "6c", 0.1444, 0.7348, 0.7931]], "relaxed_in": "r²SCAN+U (U = 2.5 eV on Fe)", "starting_structure": "a measured one from the Crystallography Open Database"}, "values": {"electronic_permittivity": 2.99, "refractive_index": 1.73, "principal_refractive_indices": [1.715, 1.715, 1.759], "birefringence": 0.044, "reflectance_below_the_gap": 0.071, "electronic_polarisability_Å3_per_formula_unit": 7.91, "electronic_permittivity_tensor": [[2.94, 0, 0], [0, 2.94, 0], [0, 0, 3.09]], "born_charges_e": [{"site": "Fe", "mean": 3.27, "tensor": [[2.71, 0, 0], [0, 3.62, -0.44], [0, 0.45, 3.47]]}, {"site": "P", "mean": 4.42, "tensor": [[3.91, 0, 0], [0, 4.79, -1.15], [0, 0.96, 4.55]]}, {"site": "O1", "mean": -1.93, "tensor": [[-1.31, -0.72, -0.59], [-0.55, -2.39, -1.17], [-0.22, -1.1, -2.08]]}, {"site": "O2", "mean": -1.91, "tensor": [[-1.38, -0.72, -0.44], [-0.7, -2.43, -0.83], [-0.43, -1.2, -1.93]]}]}, "measured": ["Measured on FePO4 (phase not stated): refractive index 1.77 (at 589 nm, greatest principal value).", "Measured on FePO4 (heterosite, Pnma): refractive index 1.91 (at 589 nm, greatest principal value, natural mineral, may contain Mn)."], "ground_state": {"method": "r²SCAN+U", "program": "dft", "energy_above_hull_meV_per_atom": 16, "magnetic_order": "antiferromagnetic"}, "notes_on_the_results": {"notes": ["The remaining notes are on the crystal's structure and ground state.", "The crystal lies 16 meV per atom above another structure of this formula, one from the Materials Project in space group P-1."]}, "run_times": {"this_property": ["HSE06 single point (36 atoms, 9 k-points, spin-polarised): 34 s on 16 vCPUs (Intel Xeon).", "HSE06 DFPT permittivity and Born charges with their ground state (36 atoms, 9 k-points, further k-points of its own for the field's response, spin-polarised): 3.6 min on 32 vCPUs (Intel Xeon).", "Together these used 2.1 vCPU-hours."]}}